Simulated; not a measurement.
{"formula": "In2Sn4Bi", "space_group": "Cmmm", "property": "Mössbauer parameters", "of": {"nucleus": "119Sn"}, "method": {"name": "r²SCAN", "program": "dft", "known_error": "In our tests its isomer shifts missed 27 measured ones by 0.12 mm/s on average, and its splittings were typically a quarter off, and too large for tin(II)."}, "notes": ["The parameters are for atoms at rest. Velocities are for the γ ray of 23.87 keV. The splitting has the sign of eQVzz, for the excited level's tabulated quadrupole moment Q of −132 mb (Stone, IAEA, INDC(NDS)-0833, 2021). A site's number counts its element's sites in the structure's order.", "The isomer shift is against CaSnO₃ or SnO₂, from the density at the nucleus by a straight line that is fitted to the measured shifts of 27 sites. How well it ranks similar crystals hasn't been tested.", "Spin–orbit coupling is left out, which can move the gradients at and beside In, Sn and Bi. In our tests it moved some heavy elements' by next to nothing, and Bi's in Bi₂Se₃ by over half.", "The remaining notes are on the crystal's structure and ground state.", "r²SCAN puts grey tin, the reference for Sn, about 0.1 eV per atom too far below white tin, the metal (against the real difference in Mehl et al., arXiv:2010.07168). So a metal's formation energy can be about 0.1 eV too high for each Sn atom, as our fit to measured intermetallics also finds, with a wide scatter. That changes its energy above the hull only where elemental Sn is a competing phase."], "structure": {"cell": {"a": 3.433, "b": 28.98, "c": 4.005}, "sites": [["In", "4i", 0, 0.2054, 0], ["Sn", "4i", 0, 0.0747, 0], ["Sn", "4j", 0, 0.3577, 0.5], ["Bi", "2c", 0.5, 0, 0.5]], "relaxed_in": "r²SCAN", "starting_structure": "a calculated one from the Alexandria database"}, "values": {"sites": {"Sn1": {"isomer_shift_mm_per_s": 2.99, "quadrupole_splitting_mm_per_s": -0.12, "Vzz_1e21_V_per_m2": 1.37, "asymmetry": 0.36, "Vzz_axis": "along a (towards a neighbouring Sn)"}, "Sn2": {"isomer_shift_mm_per_s": 2.76, "quadrupole_splitting_mm_per_s": -0.4, "Vzz_1e21_V_per_m2": 4.71, "asymmetry": 0.31, "Vzz_axis": "along a (towards a neighbouring Sn)"}}, "mean_isomer_shift_mm_per_s": 2.87}, "ground_state": {"method": "r²SCAN", "program": "dft", "energy_above_hull_meV_per_atom": 204, "magnetic_order": "none"}, "notes_on_the_results": {"notes": ["At Sn1, a coarser mesh of k-points changes the quadrupole splitting by 0.02 mm/s.", "At Sn2, a coarser mesh of k-points changes the quadrupole splitting by 0.05 mm/s.", "By Löwdin's projections, Sn1's valence shell holds 1.74 s and 2.24 p electrons, of which the p orbital along the axis of Vzz holds 0.73 electrons, and the two across it 0.75 each on average; Sn2's valence shell holds 1.59 s and 2.35 p electrons, of which the p orbital along the axis of Vzz holds 0.75 electrons, and the two across it 0.80 each on average. These counts move charge from anions to cations, so they compare only between sites with like neighbours, and to about 0.03 electron. In our tests an imbalance of under 0.2 electron followed the gradient poorly. In a few test crystals an s electron was worth about +3.6 mm/s of shift, and a p electron −0.4."]}, "run_times": {"this_property": ["r²SCAN single point with electric field gradients, 2 runs (7 atoms): 9 s (1,040 k-points) and 29 s (2,500 k-points) on 16 vCPUs.", "r²SCAN single point (7 atoms, 585 k-points): 42 s on 4 vCPUs (Intel Xeon).", "Together these used 13 vCPU-minutes."]}}